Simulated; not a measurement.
{"formula": "TiSn7O16", "space_group": "Immm", "property": "point defect", "of": {"defect": "interstitial Sn"}, "method": {"name": "DD-RSH-CAM supercell at one k-point, with the atoms held where r²SCAN left them after a search in PBEsol, and corrected for its size", "program": "VASP 6.6.1, with our DFT code for the band gap and the permittivities, and pydefect 0.10.1 for the correction", "known_error": "This sort of defect wasn't checked systematically, but donors' levels deeper than 0.1 eV were 0.4 eV from measured ones on average, and anion vacancies' 0.2 eV."}, "notes": ["Charges from +4 to 0 were calculated, in a supercell of 96 atoms whose images lie 9.5 Å apart. There, at one mean-value k-point, away from Γ, VASP relaxed 20 defect structures with PBEsol, and then, with r²SCAN, the best at each charge that the defect held. A relaxation stops, often at its first step in the second functional, once it is predicted to gain under 4 meV more in the first or 8 meV in the second, and that gain is counted. One that runs out of steps may have up to 50 meV left. The size correction (after Kumagai and Oba) uses a static permittivity of 13.3 to 18.1 by axis.", "VASP then ran DD-RSH-CAM on four of the defect's structures and on the perfect cell, with the atoms held. Those are the states that were stable in r²SCAN or might become so, and the hybrid hasn't tested any other charge. The valence-band top is the perfect cell's highest level, moved by r²SCAN's step from its k-point to the true top, and the gap of 4.6 eV is DD-RSH-CAM's by our DFT code. These values leave out spin–orbit coupling, which hardly changes the ground state's gap. DD-RSH-CAM's share of exact exchange falls from 100% at short range to 23% at long range, which is the inverse of the crystal's electronic permittivity, and is half way between at 0.3 Å. Where a band edge is made of d levels whose shell isn't full, DD-RSH-CAM's gap can be far too wide: by 1 to 3 eV in the monoxides from MnO to NiO (Liu et al., 2020, J. Phys.: Condens. Matter 32, 015502). In our tests it is 0.7 eV too wide in TiO₂, whose shell is empty, and in LiCoO₂, whose cobalt has no moment, it is 6.5 eV where HSE06 gives 4.2.", "Each charge's spin was chosen in PBEsol, at a k-point that splits degenerate levels, so a higher one may be the true one. Only its likeliest places were calculated, so a lower one may have been missed. Only the nearest neighbours are listed, so longer bonds may be left out.", "The remaining notes are on the crystal's structure and ground state.", "The gap in r²SCAN is typically 20 to 30% too narrow, by our tests."], "caution": "Some of these results are doubtful; see the notes after them.", "structure": {"cell": {"a": 6.7, "b": 6.708, "c": 12.692}, "sites": [["Ti", "2a", 0, 0, 0], ["Sn", "2c", 0.5, 0.5, 0], ["Sn", "4i", 0, 0, 0.2474], ["Sn", "4j", 0.5, 0, 0.1236], ["Sn", "4j", 0.5, 0, 0.3757], ["O", "4e", 0.2988, 0, 0], ["O", "4f", 0.1955, 0.5, 0], ["O", "8l", 0, 0.1904, 0.1189], ["O", "8l", 0, 0.1944, 0.374], ["O", "8m", 0.3058, 0, 0.2499]], "relaxed_in": "r²SCAN", "starting_structure": "an ordered model of a disordered alloy, made by putting other elements into a structure from the Materials Project or the Crystallography Open Database and relaxing it with the learned potential PET-OMat"}, "values": {"host_band_gap_eV": 4.57, "stable_charges": [4, 3, 2, 1, 0], "further_charges_may_be_stable": true, "transition_levels": [{"charges": "+4/+3", "above_valence_band_eV": 2.84, "below_conduction_band_eV": 1.73}, {"charges": "+3/+2", "above_valence_band_eV": null, "below_conduction_band_eV": null}, {"charges": "+2/+1", "above_valence_band_eV": null, "below_conduction_band_eV": null}, {"charges": "+1/0", "above_valence_band_eV": 4.56, "below_conduction_band_eV": 0.02, "kind": "shallow donor"}]}, "ground_state": {"method": "r²SCAN", "program": "our DFT code", "energy_above_hull_meV_per_atom": 15, "magnetic_order": "none"}, "notes_on_the_results": {"notes": ["A carrier that is widely spread in r²SCAN isn't shown to be localised in the hybrid. In so small a cell its exchange with itself and the size correction then make its level too deep, so that isn't settled.", "As the Fermi level rises through the gap, the defect's charge goes from +4 to +3, then +2, then +1, then 0. (+4/+3) lies 2.84 eV above the valence-band top and 1.73 eV below the conduction-band bottom. (+3/+2) isn't settled, and came out 4.19 eV above the valence-band top and 0.38 eV below the conduction-band bottom. (+2/+1) is shallow: no deeper state of its electron was found, and a hydrogen-like model with a calculated band mass of 0.28 free-electron masses binds it by roughly 0.063 eV. (+1/0) is shallow: no deeper state of its electron was found, and a hydrogen-like model with a calculated band mass of 0.28 free-electron masses binds it by roughly 0.016 eV. No negative state was found to be stable in the gap.", "Counting from the valence-band top, the study from r²SCAN's energies, in HSE06's gap of 3.4 eV, has (+4/+3) at 2.07 eV; (+3/+2) not settled; (+2/+1) not settled; (+1/0) not settled. That puts (+4/+3) 1.32 eV below HSE06's conduction-band bottom. That study's energy at a charge of +3 isn't plain r²SCAN's, whose self-interaction tends to spread a carrier. The trapped electron's energy is taken from its orbital, as calculated in the same structure without that carrier. Not all of that study's levels are settled.", "At a charge of +2, it has 4 O at 1.97 to 2.10 Å, and one Sn atom has moved 1.3 Å away from it. At a charge of +3, with one unpaired electron and 93% of the atoms' spin on one Ti, it has 6 O at 1.97 to 2.15 Å. At a charge of +4, it has 6 O at 1.96 to 2.12 Å.", "At a charge of +3, DD-RSH-CAM leaves a force of 0.8 eV/Å, net of any in the perfect cell, on an atom, so that state might gain up to some tenths of an eV by relaxing. With self-interaction taken out, the study in r²SCAN traps an electron 1.32 eV from the conduction-band bottom, at a charge of +3. Methods can differ by half an eV or more on such a carrier, even on one structure.", "No run was made at a negative charge, since the search stops where PBEsol shows no level of the defect's own for more electrons, so such a state isn't ruled out.", "A shallow level's depth isn't the hybrid's own, since the model takes its mass and permittivity from the study in r²SCAN. In the study in r²SCAN, one electron traps itself in the perfect crystal by 0.21 eV, which is more than a shallow level here binds it. So it may trap itself beside the defect too, and that level be deeper."]}, "run_times": {"this_property": ["Our DFT code, r²SCAN DFPT permittivity and Born charges with their ground state (24 atoms, 72 k-points, further k-points of its own for the field's response): 33 s on 16 vCPUs (AMD EPYC).", "Our DFT code, RPA@r²SCAN dielectric matrix at one q-point with its ground state (24 atoms, 4 k-points, 1,190 empty bands, 150 eV screening cutoff): 45 s on 16 vCPUs (AMD EPYC).", "Our DFT code, DD-RSH-CAM single point (24 atoms, 32 k-points): 82 s on 16 vCPUs (AMD EPYC).", "Our DFT code, r²SCAN single point (24 atoms, 32 k-points): 19 s on 4 vCPUs (Intel Xeon).", "Our DFT code, HSE06 single point (24 atoms, 32 k-points): 62 s on 16 vCPUs (AMD EPYC).", "Our DFT code, r²SCAN single point with band energies (24 atoms, 75 k-points, bands at 4 k-points): 23 s on 4 vCPUs (Intel Xeon).", "Our DFT code, r²SCAN DFPT Γ-point phonons, permittivity and Born charges with their ground state (24 atoms, 72 k-points, further k-points of its own for the field's response): 95 s on 16 vCPUs (AMD EPYC).", "pydefect, finite-size charge corrections, 28 runs: 2 to 7 s each on 4 vCPUs, summing to 90 s.", "Its runs, timed or not, include those on the perfect crystal, and the semilocal search for the defect's structures."]}}